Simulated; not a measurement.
{"formula": "Sc2ZrCo", "space_group": "Pnma", "property": "Bader charges", "method": {"name": "r²SCAN, with Bader's analysis of the density", "program": "our DFT code", "known_error": "In our tests on over 100 crystals, our DFT code's and VASP's mean charges of an element differed by 0.01 e in the median, and by about 0.3 e at most, in perchlorates, where our DFT code's match a calculation with all the electrons."}, "notes": ["A Bader charge is not an oxidation state: in a salt it's usually smaller, and in an alloy it also counts how the atoms share the space.", "Our own script averages the atoms' charges, and gives any maximum of the density on a bond between two like atoms of a non-metal or metalloid to those atoms.", "Electrons between the atoms, as in an electride, count as an atom's unless the density has a maximum there.", "The remaining notes are on the crystal's structure and ground state.", "r²SCAN puts the magnetic metals Cr, Fe and Co too low in energy beside many of their compounds, so one that has been made can seem unstable, most of all where that element is among its competing phases."], "values": {"mean_charges_e": {"Sc": 1.26, "Zr": 0.16, "Co": -2.69}, "mean_basin_volumes_Å3": {"Sc": 13.6, "Zr": 25.4, "Co": 28.2}}, "structure": {"cell": {"a": 6.32, "b": 8.787, "c": 5.81}, "sites": [["Sc", "8d", 0.1765, 0.0642, 0.1785], ["Zr", "4c", 0.0388, 0.25, 0.6259], ["Co", "4c", 0.3919, 0.25, 0.4673]], "relaxed_in": "r²SCAN", "starting_structure": "a calculated one from the Alexandria database"}, "ground_state": {"method": "r²SCAN", "program": "our DFT code", "energy_above_hull_meV_per_atom": 49, "magnetic_order": "none"}, "run_times": {"this_property": ["Our DFT code, r²SCAN single point with Bader charges (16 atoms, 294 k-points): 25 s on 16 vCPUs (AMD EPYC)."]}}